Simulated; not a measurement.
{"formula": "BaSeO4", "space_group": "Pnma", "property": "infrared spectrum", "method": {"name": "r²SCAN, from the harmonic vibrations at Γ and the Born charges", "program": "dft", "known_error": "In our tests of r²SCAN on 200 measured infrared and Raman lines of 41 crystals, half of the frequencies were within 1.6% and nine in ten within 7%, soft ones worst, but no intensity was compared with a measurement."}, "notes": ["By symmetry, the optical modes are 11Ag + 7B1g + 11B2g + 7B3g, seen in Raman spectra alone; 10B1u + 6B2u + 10B3u, seen in infrared spectra alone; and 7Au, seen in neither.", "The lines are at their harmonic, transverse frequencies. Stability away from Γ wasn't calculated. Intensities are areas, averaged over directions and for a mole of the formula as it's written. A relative one has the largest as 100, and is null where symmetry forbids the line. Brackets give the direction of the field that is absorbed. Only the main shares of the kinetic energy are given. A line with no motion named may still stretch bonds.", "The remaining notes are on the crystal's structure and ground state.", "The gap in r²SCAN is typically 20 to 30% too narrow, by our tests."], "caution": "Some of these results are doubtful; see the notes after them.", "values": {"infrared_active_lines": 26, "strongest_line_cm-1": 836, "its_intensity_km_per_mol": 486, "total_intensity_km_per_mol": 2395, "highest_polar_longitudinal_frequency_cm-1": 948, "lines": [{"frequency_cm-1": 7, "symmetry": "B3g", "relative_intensity": null, "raman_active": true, "kinetic_energy": "Ba 57%, O 40%"}, {"frequency_cm-1": 36, "symmetry": "B2u (∥ b)", "relative_intensity": 15, "raman_active": false, "kinetic_energy": "O 59%, Ba 29%"}, {"frequency_cm-1": 45, "symmetry": "B1g", "relative_intensity": null, "raman_active": true, "kinetic_energy": "Ba 75%, O 16%"}, {"frequency_cm-1": 48, "symmetry": "Au", "relative_intensity": null, "raman_active": false, "kinetic_energy": "Ba 43%, O 42%, Se 15%"}, {"frequency_cm-1": 63, "symmetry": "Ag", "relative_intensity": null, "raman_active": true, "kinetic_energy": "Ba 44%, O 30%, Se 27%"}, {"frequency_cm-1": 64, "symmetry": "Au", "relative_intensity": null, "raman_active": false, "kinetic_energy": "Ba 48%, O 34%, Se 18%"}, {"frequency_cm-1": 67, "symmetry": "Ag", "relative_intensity": null, "raman_active": true, "kinetic_energy": "Ba 62%, O 33%"}, {"frequency_cm-1": 71, "symmetry": "B3u (∥ a)", "relative_intensity": 3, "raman_active": false, "kinetic_energy": "O 52%, Ba 45%"}, {"frequency_cm-1": 72, "symmetry": "B2g", "relative_intensity": null, "raman_active": true, "kinetic_energy": "Ba 68%, Se 21%"}, {"frequency_cm-1": 87, "symmetry": "B1u (∥ c)", "relative_intensity": 10, "raman_active": false, "kinetic_energy": "O 51%, Se 26%, Ba 23%"}, {"frequency_cm-1": 90, "symmetry": "B1g", "relative_intensity": null, "raman_active": true, "kinetic_energy": "O 89%", "motion": "turns SeO₄ groups"}, {"frequency_cm-1": 91, "symmetry": "B3u (∥ a)", "relative_intensity": 1, "raman_active": false, "kinetic_energy": "Ba 41%, Se 33%, O 26%"}, {"frequency_cm-1": 97, "symmetry": "B3g", "relative_intensity": null, "raman_active": true, "kinetic_energy": "O 43%, Ba 35%, Se 22%"}, {"frequency_cm-1": 97, "symmetry": "Ag", "relative_intensity": null, "raman_active": true, "kinetic_energy": "Ba 78%, O 19%"}, {"frequency_cm-1": 103, "symmetry": "B2g", "relative_intensity": null, "raman_active": true, "kinetic_energy": "O 54%, Se 43%", "motion": "shifts SeO₄ groups"}, {"frequency_cm-1": 104, "symmetry": "B1u (∥ c)", "relative_intensity": 0, "raman_active": false, "kinetic_energy": "Ba 92%"}, {"frequency_cm-1": 117, "symmetry": "B3u (∥ a)", "relative_intensity": 6, "raman_active": false, "kinetic_energy": "O 36%, Se 34%, Ba 30%", "motion": "shifts SeO₄ groups"}, {"frequency_cm-1": 117, "symmetry": "B3g", "relative_intensity": null, "raman_active": true, "kinetic_energy": "O 65%, Se 29%"}, {"frequency_cm-1": 119, "symmetry": "B1g", "relative_intensity": null, "raman_active": true, "kinetic_energy": "O 45%, Se 34%, Ba 21%", "motion": "shifts SeO₄ groups"}, {"frequency_cm-1": 123, "symmetry": "Au", "relative_intensity": null, "raman_active": false, "kinetic_energy": "O 82%, Se 17%", "motion": "turns SeO₄ groups"}, {"frequency_cm-1": 124, "symmetry": "Ag", "relative_intensity": null, "raman_active": true, "kinetic_energy": "Se 56%, O 42%", "motion": "shifts SeO₄ groups"}, {"frequency_cm-1": 130, "symmetry": "B2u (∥ b)", "relative_intensity": 10, "raman_active": false, "kinetic_energy": "O 70%, Ba 20%", "motion": "turns SeO₄ groups"}, {"frequency_cm-1": 130, "symmetry": "B1u (∥ c)", "relative_intensity": 12, "raman_active": false, "kinetic_energy": "Se 37%, O 32%, Ba 31%", "motion": "shifts SeO₄ groups"}, {"frequency_cm-1": 130, "symmetry": "B2g", "relative_intensity": null, "raman_active": true, "kinetic_energy": "Ba 45%, Se 29%, O 26%"}, {"frequency_cm-1": 140, "symmetry": "B2g", "relative_intensity": null, "raman_active": true, "kinetic_energy": "Ba 83%"}, {"frequency_cm-1": 144, "symmetry": "B3g", "relative_intensity": null, "raman_active": true, "kinetic_energy": "O 95%", "motion": "turns SeO₄ groups"}, {"frequency_cm-1": 154, "symmetry": "Au", "relative_intensity": null, "raman_active": false, "kinetic_energy": "O 90%", "motion": "turns SeO₄ groups"}, {"frequency_cm-1": 157, "symmetry": "Ag", "relative_intensity": null, "raman_active": true, "kinetic_energy": "O 61%, Se 25%"}, {"frequency_cm-1": 157, "symmetry": "B3u (∥ a)", "relative_intensity": 15, "raman_active": false, "kinetic_energy": "O 52%, Ba 34%"}, {"frequency_cm-1": 159, "symmetry": "B1g", "relative_intensity": null, "raman_active": true, "kinetic_energy": "O 94%", "motion": "turns SeO₄ groups"}, {"frequency_cm-1": 163, "symmetry": "B2g", "relative_intensity": null, "raman_active": true, "kinetic_energy": "O 82%, Se 18%", "motion": "turns SeO₄ groups"}, {"frequency_cm-1": 179, "symmetry": "B2u (∥ b)", "relative_intensity": 0, "raman_active": false, "kinetic_energy": "O 98%", "motion": "turns SeO₄ groups"}, {"frequency_cm-1": 180, "symmetry": "B1u (∥ c)", "relative_intensity": 2, "raman_active": false, "kinetic_energy": "O 76%, Se 20%", "motion": "turns SeO₄ groups"}, {"frequency_cm-1": 322, "symmetry": "B2g", "relative_intensity": null, "raman_active": true, "kinetic_energy": "O 97%", "motion": "bends SeO₄ groups"}, {"frequency_cm-1": 328, "symmetry": "Ag", "relative_intensity": null, "raman_active": true, "kinetic_energy": "O 99%", "motion": "bends SeO₄ groups"}, {"frequency_cm-1": 331, "symmetry": "B1u (∥ c)", "relative_intensity": 3, "raman_active": false, "kinetic_energy": "O 97%", "motion": "bends SeO₄ groups"}, {"frequency_cm-1": 340, "symmetry": "B3g", "relative_intensity": null, "raman_active": true, "kinetic_energy": "O 100%", "motion": "bends SeO₄ groups"}, {"frequency_cm-1": 340, "symmetry": "B1g", "relative_intensity": null, "raman_active": true, "kinetic_energy": "O 100%", "motion": "bends SeO₄ groups"}, {"frequency_cm-1": 345, "symmetry": "B2u (∥ b)", "relative_intensity": 3, "raman_active": false, "kinetic_energy": "O 98%", "motion": "bends SeO₄ groups"}, {"frequency_cm-1": 352, "symmetry": "Au", "relative_intensity": null, "raman_active": false, "kinetic_energy": "O 97%", "motion": "bends SeO₄ groups"}, {"frequency_cm-1": 359, "symmetry": "B3u (∥ a)", "relative_intensity": 0, "raman_active": false, "kinetic_energy": "O 99%", "motion": "bends SeO₄ groups"}, {"frequency_cm-1": 379, "symmetry": "Au", "relative_intensity": null, "raman_active": false, "kinetic_energy": "O 76%, Se 24%", "motion": "bends SeO₄ groups"}, {"frequency_cm-1": 380, "symmetry": "B2u (∥ b)", "relative_intensity": 34, "raman_active": false, "kinetic_energy": "O 74%, Se 26%", "motion": "bends SeO₄ groups"}, {"frequency_cm-1": 396, "symmetry": "B1u (∥ c)", "relative_intensity": 33, "raman_active": false, "kinetic_energy": "O 77%, Se 23%", "motion": "bends SeO₄ groups"}, {"frequency_cm-1": 401, "symmetry": "B3u (∥ a)", "relative_intensity": 0, "raman_active": false, "kinetic_energy": "O 77%, Se 23%", "motion": "bends SeO₄ groups"}, {"frequency_cm-1": 408, "symmetry": "B3g", "relative_intensity": null, "raman_active": true, "kinetic_energy": "O 78%, Se 22%", "motion": "bends SeO₄ groups"}, {"frequency_cm-1": 411, "symmetry": "B1g", "relative_intensity": null, "raman_active": true, "kinetic_energy": "O 78%, Se 21%", "motion": "bends SeO₄ groups"}, {"frequency_cm-1": 412, "symmetry": "Ag", "relative_intensity": null, "raman_active": true, "kinetic_energy": "O 81%, Se 19%", "motion": "bends SeO₄ groups"}, {"frequency_cm-1": 422, "symmetry": "B3u (∥ a)", "relative_intensity": 44, "raman_active": false, "kinetic_energy": "O 76%, Se 24%", "motion": "bends SeO₄ groups"}, {"frequency_cm-1": 426, "symmetry": "B2g", "relative_intensity": null, "raman_active": true, "kinetic_energy": "O 82%, Se 17%", "motion": "bends SeO₄ groups"}, {"frequency_cm-1": 427, "symmetry": "Ag", "relative_intensity": null, "raman_active": true, "kinetic_energy": "O 78%, Se 22%", "motion": "bends SeO₄ groups"}, {"frequency_cm-1": 456, "symmetry": "B2g", "relative_intensity": null, "raman_active": true, "kinetic_energy": "O 82%, Se 18%", "motion": "bends SeO₄ groups"}, {"frequency_cm-1": 460, "symmetry": "B1u (∥ c)", "relative_intensity": 0, "raman_active": false, "kinetic_energy": "O 86%", "motion": "bends SeO₄ groups"}, {"frequency_cm-1": 836, "symmetry": "B2u (∥ b)", "relative_intensity": 100, "raman_active": false, "kinetic_energy": "O 79%, Se 21%", "motion": "stretches Se–O antisymmetrically"}, {"frequency_cm-1": 837, "symmetry": "B1u (∥ c)", "relative_intensity": 28, "raman_active": false, "kinetic_energy": "O 93%", "motion": "stretches Se–O"}, {"frequency_cm-1": 838, "symmetry": "Au", "relative_intensity": null, "raman_active": false, "kinetic_energy": "O 79%, Se 21%", "motion": "stretches Se–O antisymmetrically"}, {"frequency_cm-1": 839, "symmetry": "B3u (∥ a)", "relative_intensity": 2, "raman_active": false, "kinetic_energy": "O 97%", "motion": "stretches Se–O"}, {"frequency_cm-1": 843, "symmetry": "B2g", "relative_intensity": null, "raman_active": true, "kinetic_energy": "O 98%", "motion": "stretches Se–O symmetrically"}, {"frequency_cm-1": 845, "symmetry": "Ag", "relative_intensity": null, "raman_active": true, "kinetic_energy": "O 97%", "motion": "stretches Se–O"}, {"frequency_cm-1": 849, "symmetry": "B1g", "relative_intensity": null, "raman_active": true, "kinetic_energy": "O 79%, Se 21%", "motion": "stretches Se–O antisymmetrically"}, {"frequency_cm-1": 851, "symmetry": "B3g", "relative_intensity": null, "raman_active": true, "kinetic_energy": "O 78%, Se 22%", "motion": "stretches Se–O antisymmetrically"}, {"frequency_cm-1": 862, "symmetry": "Ag", "relative_intensity": null, "raman_active": true, "kinetic_energy": "O 80%, Se 20%", "motion": "stretches Se–O antisymmetrically"}, {"frequency_cm-1": 862, "symmetry": "B1u (∥ c)", "relative_intensity": 70, "raman_active": false, "kinetic_energy": "O 85%, Se 15%", "motion": "stretches Se–O"}, {"frequency_cm-1": 876, "symmetry": "B3u (∥ a)", "relative_intensity": 2, "raman_active": false, "kinetic_energy": "O 81%, Se 19%", "motion": "stretches Se–O antisymmetrically"}, {"frequency_cm-1": 886, "symmetry": "B2g", "relative_intensity": null, "raman_active": true, "kinetic_energy": "O 78%, Se 22%", "motion": "stretches Se–O antisymmetrically"}, {"frequency_cm-1": 888, "symmetry": "Ag", "relative_intensity": null, "raman_active": true, "kinetic_energy": "O 81%, Se 19%", "motion": "stretches Se–O antisymmetrically"}, {"frequency_cm-1": 898, "symmetry": "B3u (∥ a)", "relative_intensity": 95, "raman_active": false, "kinetic_energy": "O 81%, Se 19%", "motion": "stretches Se–O antisymmetrically"}, {"frequency_cm-1": 903, "symmetry": "B2g", "relative_intensity": null, "raman_active": true, "kinetic_energy": "O 80%, Se 20%", "motion": "stretches Se–O antisymmetrically"}, {"frequency_cm-1": 935, "symmetry": "B1u (∥ c)", "relative_intensity": 3, "raman_active": false, "kinetic_energy": "O 78%, Se 22%", "motion": "stretches Se–O antisymmetrically"}]}, "structure": {"cell": {"a": 9.043, "b": 5.694, "c": 7.383}, "sites": [["Ba", "4c", 0.1819, 0.25, 0.1583], ["Se", "4c", 0.0649, 0.25, 0.6847], ["O", "4c", 0.2022, 0.25, 0.5388], ["O", "4c", 0.4018, 0.25, 0.911], ["O", "8d", 0.0808, 0.0158, 0.8157]], "relaxed_in": "r²SCAN", "starting_structure": "a measured one from the Crystallography Open Database"}, "ground_state": {"method": "r²SCAN", "program": "dft", "energy_above_hull_meV_per_atom": 0, "magnetic_order": "none"}, "notes_on_the_results": {"notes": ["The second strongest line, at 898 cm⁻¹, is 95% as strong as the strongest, so a small error could make them change places.", "The Born charges, as means over directions and each element's atoms, are 2.79 for Ba, 3.28 for Se and −1.52 for O.", "The polar mode at 36 cm⁻¹ is so soft that a small error in the forces would move it far.", "The lowest vibration at Γ, at 7 cm⁻¹, is too near zero to tell whether the crystal would distort."]}, "run_times": {"this_property": ["r²SCAN DFPT Γ-point phonons, permittivity and Born charges with their ground state (24 atoms, 24 k-points, further k-points of its own for the field's response): 58 s on 16 vCPUs (AMD EPYC)."]}}